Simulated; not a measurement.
{"formula": "Na2CuF6", "space_group": "P2_1/c", "property": "band gap", "method": {"name": "HSE06, without phonons or spin–orbit coupling", "program": "dft", "known_error": "In our tests on 44 magnetic insulators of 3d metals, HSE06 missed the measured gap, mostly an edge of absorption, by 0.7 eV on average, and was usually too wide."}, "notes": ["HSE06 can hold up moments and open a false gap in a compound of more than divalent copper that is really a metal.", "Coordinates of k are in the reciprocal axes of the conventional cell.", "The remaining notes are on the crystal's structure and ground state.", "r²SCAN can choose the wrong magnetic order, or give one to a crystal that really has none."], "caution": "The crystal's structure or ground state is in some doubt; see the notes after the results.", "structure": {"cell": {"a": 5.473, "b": 5.721, "c": 8.551, "beta": 121.49}, "sites": [["Na", "4e", 0.307, 0.0834, 0.7643], ["Cu", "2a", 0, 0, 0], ["F", "4e", 0.0939, 0.0477, 0.2282], ["F", "4e", 0.2109, 0.7363, 0.0667], ["F", "4e", 0.3302, 0.1711, 0.0485]], "relaxed_in": "r²SCAN", "starting_structure": "a calculated one from the Alexandria database"}, "values": {"band_gap_eV": 2.22, "gap_type": "direct", "valence_top_at": "zone-boundary point k = (0, 0, 0.5)", "conduction_bottom_at": "zone-boundary point k = (0, 0, 0.5)", "least_direct_gap_eV": 2.22, "sizes_of_the_largest_moments_within_atomic_spheres_μB": {"Cu": 0.55, "F": 0.19}}, "ground_state": {"method": "r²SCAN", "program": "dft", "energy_above_hull_meV_per_atom": 11, "band_gap_eV": 0.55, "magnetic_order": "antiferromagnetic", "kind_of_order_is_decided_in_this_method": false}, "notes_on_the_results": {"notes": ["The remaining notes are on the crystal's structure and ground state.", "Learned potentials relaxed some other structures of this formula and put them higher, and DFT didn't calculate them, so one may still be lower.", "The magnetic order is undecided, since the lowest states are too close to rank with confidence.", "The gap depends on the order: in r²SCAN and on the same k-points, another state, with a net moment of 1.0 μB per formula unit, has a gap that is 0.09 eV narrower."]}, "run_times": {"this_property": ["HSE06 single point with band energies (18 atoms, 36 k-points, bands at 6 k-points, spin-polarised): 28 s on 16 vCPUs (AMD EPYC)."]}}